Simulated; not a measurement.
{"formula": "KTl2In3F12", "space_group": "R-3m", "property": "refractive index and optical absorption", "method": {"name": "r²SCAN by independent particles, moved to HSE06's gap, without excitons, local fields, phonons or spin–orbit coupling", "program": "dft", "known_error": "In our tests on 54 crystals with direct gaps over 1.2 eV, it missed the refractive index measured below the gap by 3% on average, while Abbe numbers were about a quarter too high, and absorption near the edge was often only half the measured."}, "notes": ["If p, d or f levels of Tl form a band edge, spin–orbit coupling mixes them, which can shrink the spread between polarisations.", "The onsets rest on HSE06's gap, which is too narrow in such halides, and leave out excitons, which lower a real edge and so take back part of that error. In our tests on five, that gap lay from 1.5 eV under the measured edge of absorption to 0.3 above it.", "In our tests on five halides of Tl or Pb, HSE06's gap with the coupling was 0.4 to 1.0 eV narrower than the measured one.", "Coordinates of k are in the reciprocal axes of the conventional cell.", "The remaining notes are on the crystal's structure and ground state.", "Without spin–orbit coupling, the gap in r²SCAN of a halide of Tl or Pb is typically about 10% too narrow."], "values": {"refractive_index_at_long_wavelengths": 1.57, "electronic_permittivity": 2.46, "refractive_index_at_589_nm": 1.59, "refractive_index_at_589_nm_by_polarisation": {"across c": 1.58, "along c": 1.62}, "birefringence_at_long_wavelengths": 0.037, "birefringence_at_589_nm": 0.041, "abbe_number": 38, "onset_of_direct_absorption_at_1_per_μm_eV": 5.29, "onset_above_band_gap_eV": 0.15, "onset_of_direct_absorption_at_10_per_μm_eV": 5.56, "direct_absorption_at_589_nm_per_μm": 0, "efficiency_of_an_ideal_solar_cell_0.5_μm_thick_by_direct_absorption_percent": 0.0}, "structure": {"cell": {"a": 7.956, "c": 17.732}, "sites": [["K", "3a", 0, 0, 0], ["Tl", "6c", 0, 0, 0.3731], ["In", "9d", 0.5, 0, 0.5], ["F", "18h", 0.1234, 0.8766, 0.1437], ["F", "18h", 0.1384, 0.8616, 0.7213]], "relaxed_in": "r²SCAN", "starting_structure": "a calculated one from the Alexandria database"}, "ground_state": {"method": "r²SCAN", "program": "dft", "energy_above_hull_meV_per_atom": 19, "magnetic_order": "none"}, "notes_on_the_results": {"notes": ["Every transition is moved up by 0.70 eV, which makes the least direct gap 5.29 eV, as in HSE06. The band gap in HSE06 is 5.14 eV, and without phonons nothing is absorbed between the two.", "The transition across r²SCAN's least direct gap, at a point near k = (0, 0, 1.41), is allowed: its Kane energy 2|p|²/m is 1.34 eV, as a mean over polarisations (0.00 across c and 4.0 along c). Another strong transition lies only 0.04 eV higher, and isn't counted.", "Some polarisation reaches 1 per μm at 5.29 eV, and at 5.54 eV all of them do, a spread of 0.25 eV. By axis, it is first reached at 5.54 eV across c and 5.29 eV along c.", "Up to 12 eV, the mean ε₂, smoothed by 0.1 eV, has peaks of 1.8 at 5.9 eV, 2.4 at 7.3 eV, 2.7 at 8.5 eV and 1.9 at 9.6 eV."]}, "run_times": {"this_property": ["HSE06 single point with band energies (18 atoms, 3×3×3 k-mesh, bands at 7 k-points): 19 s on 16 vCPUs (AMD EPYC).", "r²SCAN single point with independent-particle optics (18 atoms, 4×4×4 k-mesh, 144 bands, k·p interpolation between the k-points): 26 s on 4 vCPUs (AMD EPYC).", "r²SCAN single point with independent-particle optics (18 atoms, 4×4×4 k-mesh, 1 k-point for the optics, 39 empty bands): 9 s on 4 vCPUs (AMD EPYC).", "Together these used 7.4 vCPU-minutes."]}}